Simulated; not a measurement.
{"material": "amorphous Ti₅₈Ta₄₂ oxide", "nominal_atomic_percent": {"O": 68.85, "Ta": 13.08, "Ti": 18.07}, "how_its_cells_were_made": "The learned potential PET-MAD-S 1.6 cooled 6 melts of about 100 atoms (starting temperature 3900 to 4100 K) at 86 to 91 K/ps, with its pressure corrected to DFT's, to 45% of their starting temperature, and then to 300 K in a few ps. VASP, in r²SCAN+rVV10 without spin, then relaxed each glass's atoms and volume at 0 K. Springs kept the hot anions from pairing. So fast a quench leaves more disorder than a real glass has, and the composition may really crystallise or unmix.", "cell": "Number 3 of 6. One cell's values scatter about the glass's.", "atoms_in_the_cell": {"O": 71, "Ta": 14, "Ti": 18}, "structure": {"method": "A learned potential's quench, last relaxed in r²SCAN+rVV10 by our DFT code.", "cubic_cell_side_angstrom": 10.871, "positions_angstrom": {"O": [[0.02, 0.62, 5.52], [8.75, 2.82, 7.44], [6.99, 4.0, 3.86], [3.36, 4.98, 5.98], [7.2, 10.17, 1.92], [4.28, 6.4, 10.49], [3.84, 1.0, 9.4], [8.25, 7.73, 2.95], [8.45, 2.92, 1.88], [6.04, 5.91, 6.96], [0.22, 1.29, 8.23], [5.41, 5.81, 4.49], [7.39, 9.5, 7.55], [6.27, 0.92, 6.1], [9.86, 0.28, 2.62], [2.19, 1.98, 4.57], [10.35, 6.51, 9.43], [10.69, 7.45, 4.13], [9.22, 8.14, 6.55], [5.77, 3.19, 1.2], [1.74, 0.76, 0.16], [6.42, 3.41, 6.24], [5.75, 2.39, 8.73], [8.63, 5.76, 7.72], [4.07, 5.77, 2.07], [9.75, 5.17, 3.03], [10.5, 2.7, 3.98], [8.67, 8.35, 10.85], [10.33, 4.0, 8.78], [1.78, 10.29, 3.5], [0.26, 9.67, 0.64], [8.24, 9.79, 4.57], [8.17, 0.75, 8.45], [8.09, 1.84, 4.4], [0.82, 1.82, 2.03], [4.69, 3.15, 3.69], [10.0, 8.95, 8.95], [4.38, 4.54, 8.46], [6.61, 10.02, 10.22], [2.08, 7.44, 2.66], [2.33, 9.55, 9.31], [4.41, 10.09, 4.77], [3.16, 2.72, 1.59], [2.94, 2.34, 7.07], [10.73, 2.37, 10.75], [3.12, 7.82, 5.38], [4.3, 8.57, 2.51], [1.48, 4.91, 4.06], [4.56, 0.33, 1.12], [1.2, 7.95, 7.49], [6.08, 1.07, 3.25], [6.31, 7.79, 0.92], [6.85, 5.44, 1.81], [6.79, 5.08, 9.8], [2.4, 3.33, 9.87], [8.79, 5.4, 0.38], [10.32, 7.11, 1.41], [0.11, 5.86, 6.6], [8.83, 4.35, 5.4], [5.89, 8.15, 5.95], [8.3, 3.19, 10.01], [7.86, 6.71, 5.24], [4.56, 9.88, 7.56], [4.02, 8.97, 0.15], [6.73, 7.48, 8.8], [9.33, 0.36, 10.41], [0.74, 3.26, 6.34], [1.13, 4.79, 1.38], [3.98, 7.24, 7.79], [1.76, 7.4, 0.07], [2.14, 10.44, 6.69]], "Ta": [[5.38, 6.06, 9.04], [7.02, 2.0, 7.5], [8.06, 0.22, 3.29], [10.08, 4.27, 6.84], [0.52, 6.11, 2.85], [3.4, 7.36, 1.07], [10.82, 8.01, 10.69], [8.0, 7.04, 1.28], [3.14, 9.02, 3.9], [2.8, 8.93, 7.68], [8.26, 9.82, 9.29], [3.76, 2.77, 8.66], [1.54, 3.11, 0.69], [0.72, 1.07, 3.83]], "Ti": [[4.75, 1.96, 2.02], [6.24, 2.37, 4.57], [10.43, 7.29, 7.68], [3.19, 10.73, 10.57], [5.79, 9.57, 0.88], [7.33, 7.6, 7.07], [6.99, 5.12, 5.46], [8.88, 5.05, 9.43], [7.49, 3.87, 0.71], [9.06, 8.0, 4.61], [5.36, 4.86, 2.85], [2.19, 3.79, 5.25], [9.03, 3.57, 3.58], [9.66, 2.0, 9.21], [5.64, 9.94, 6.23], [10.76, 0.56, 0.79], [1.26, 1.16, 6.79], [4.33, 6.51, 6.04]]}}, "density": {"method": "The volume that VASP's r²SCAN+rVV10 gave after the learned potential's quench.", "known_error": "It was 4% from the measured density (root mean square) in 45 oxide glasses and dense films.", "g_per_cm3": 5.86}, "thermal_conductivity": {"method": "Calculated by the harmonic theory of Allen and Feldman, in r²SCAN+rVV10 without spin, by our plane-wave PAW DFT code. That relaxed the cell's atoms again at its volume, to 0.003 eV/Å, and found its force constants by perturbation theory, at 500 eV and Γ. They were interpolated to 4×4×4 wavevectors, with the long-ranged forces of the Born charges. A mode's diffusivity sums its couplings to the others by the heat flux, and we gave that sum's delta function a Gaussian's standard deviation of 1.1 meV, which is four spacings of the lower half of the modes. The modes have Bose–Einstein statistics, and the structure is frozen at every temperature. Anharmonicity, the long free paths of sound waves, any electrons' heat and a film's interfaces are left out.", "known_error": "It usually reads low, and it failed its check on films. For about 55 bulk oxide glasses at room temperature, it gave a median 0.8 of the measured value, and 0.65 to 1.1 for eight in ten. About a quarter of those were measured as diffusivities, which we multiplied by our own heat capacities. For 19 oxide and nitride films the median was 0.8 too, but that range was 0.5 to 1.6, and it predicted the changes between one laboratory's films no better than assuming none. In–Zn and In–Ga–Zn oxides read 0.45 to 0.75, and no oxide of Hf or Zr could be checked. Other temperatures are nearly unchecked, and the cold values can be much lower still, as Si₃N₄'s was at 100 K.", "at_300_k_w_per_m_k": 0.86, "along_x_y_and_z_at_300_k_w_per_m_k": [0.847, 0.882, 0.852], "by_temperature_w_per_m_k": {"100 K": 0.393, "150 K": 0.566, "200 K": 0.695, "250 K": 0.79, "300 K": 0.86, "400 K": 0.951, "500 K": 1.0, "600 K": 1.04}}, "dielectric_response": {"method": "Perturbation theory in r²SCAN+rVV10 by our DFT code, on a shifted 2×2×2 mesh, with the ions' part from the harmonic modes at Γ. One soft mode can dominate that part in a cell.", "known_error": "These weren't themselves checked against measurements. In 356 oxide cells both constants were a median 2% above those of a method in VASP, whose static constant erred by about 25% against measured oxides. That one was 1.6 to 1.8 times too high for five of nine films with much La or Zr, and only 0.4 to 0.6 of the four highest measured constants, those of Nb₂O₅, SrTa₂O₆, LaLuO₃ and a bismuth borate.", "electronic_dielectric_constant": 5.01, "static_dielectric_constant": 34.8, "mean_born_charges_e": {"O": -2.63, "Ta": 6.63, "Ti": 5.21}}, "run_times": ["r²SCAN+rVV10 relaxation, perturbation theory with a field and Allen–Feldman sums in our DFT code (103 atoms): 558 s on 16 vCPUs (AMD EPYC)."]}